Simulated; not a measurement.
{"formula": "HgZn2Te3", "space_group": "Cc", "property": "lattice thermal conductivity", "of": {"temperature_K": 300}, "method": {"name": "the phonons' Boltzmann equation with three-phonon, four-phonon and isotope scattering, and wave-like tunnelling between branches, on forces from r²SCAN+rVV10", "program": "The DFT code, phono3py 4.13 and FourPhonon 1.3, with our own scripts for the force constants", "known_error": "In our test of r²SCAN near 300 K on 44 crystals that are bonded in three dimensions, it lay typically 13% above single crystals' measured values and 50% above polycrystals', and one in ten was off by a factor of 2."}, "notes": ["Hg and Zn are ordered here on sites with like surroundings, over which a real sample may mix them at random. The conductivity is the ordered model's. Scattering by disorder is left out, so the disordered alloy's may be several times lower, above all where it mixes unlike masses.", "The conductivity is a mean over directions, for the perfect lattice as it is at 0 K, whether or not that survives to this temperature.", "The force constants were fitted to the forces in 142 randomly displaced supercells, with Born charges found by perturbation theory with r²SCAN.", "The strongest bonds set the cubic forces' share, which says little of a loosely held atom.", "The carriers' medians are weighted by the heat that each mode carries, and that of the free path needn't be the product of the other two. These medians follow whichever modes still carry the heat, so more scattering can raise them.", "Branches are counted from the lowest at each wavevector.", "The phonons' mesh has 810 wavevectors, and a listed mode's share of the heat is that of all its equivalent wavevectors together. The modes nearest Γ also stand for the longer waves that the mesh misses, so their shares, and those of the lowest frequencies, depend on the mesh. The four-phonon rates are sampled at random, so the lifetime and share of a mode that is scattered mostly that way can be far off.", "Tunnelling between branches is in the conductivity, and is left out of the shares of the heat and of the medians.", "The grains' walls are taken to scatter every phonon. The values by axis within one grain have the bulk crystal's tunnelling.", "An element's sites are numbered in the order in which the structure lists them.", "Wavevectors q are in the reciprocal axes of the conventional cell. After ≡ comes the shortest equivalent one.", "The values leave out spin–orbit coupling.", "The remaining notes are on the crystal's structure and ground state.", "Without spin–orbit coupling, a narrow gap in r²SCAN+rVV10 of a compound of Sb, Te, Hg or Tl can be too wide as well as too narrow.", "With spin–orbit coupling a gap in r²SCAN+rVV10 is usually too narrow, so it needn't be nearer the real one than the gap without."], "structure": {"cell": {"a": 7.609, "b": 13.22, "c": 7.603, "beta": 109.23}, "sites": [["Hg", "4a", 0, 0.0868, 0], ["Zn", "4a", 0.0021, 0.2538, 0.5027], ["Zn", "4a", 0.0018, 0.417, 0.0013], ["Te", "4a", 0.1088, 0.418, 0.3689], ["Te", "4a", 0.1344, 0.2604, 0.871], ["Te", "4a", 0.1372, 0.0925, 0.3911]], "relaxed_in": "r²SCAN+rVV10", "starting_structure": "a calculated one from the Alexandria database"}, "values": {"conductivity_W_per_m_K": 1.7, "conductivity_by_axis_W_per_m_K": {"a": 1.8, "b": 1.5, "c": 1.8}, "principal_conductivities_W_per_m_K": [1.5, 1.8, 1.9], "isotopically_pure_conductivity_W_per_m_K": 1.7, "conductivity_in_100_nm_grains_W_per_m_K": 0.98, "conductivity_by_axis_within_one_100_nm_grain_W_per_m_K": {"a": 0.99, "b": 0.83, "c": 1.1}, "frequency_below_which_heat_is_carried_in_100_nm_grains_cm-1": {"50%": 39, "90%": 86}, "percent_of_heat_by_the_lowest_three_branches_in_100_nm_grains": 43, "lattice_thermal_diffusivity_mm2_per_s": 1.3, "isochoric_heat_capacity_MJ_per_m3_K": 1.34, "heat_carriers": {"median_free_path_nm": 91, "median_speed_km_per_s": 1.6, "median_lifetime_ps": 49, "percent_of_heat_capacity_that_carries_half_the_heat": 0.35}, "frequency_below_which_heat_is_carried_cm-1": {"50%": 19, "90%": 76}, "percent_of_heat_by_frequency_cm-1": {"0 to 10": 11, "10 to 20": 43, "20 to 30": 13, "30 to 40": 4, "40 to 50": 6, "50 to 60": 4, "60 to 70": 4, "70 to 80": 6, "80 to 90": 4, "over 90": 5}, "percent_of_heat_by_branch": {"1": 28, "2": 25, "3": 14, "4": 1, "5": 2, "6": 2, "7 to 36": 29}, "modes_that_carry_the_most_heat": [{"branch": 3, "at": "q = (0, 1/5, 0)", "equivalent_wavevectors": 2, "frequency_cm-1": 17, "speed_km_per_s": 3.3, "lifetime_ps": 91, "percent_of_heat": 3.3}, {"branch": 3, "at": "q = (1/9, 0, 0)", "equivalent_wavevectors": 2, "frequency_cm-1": 19, "speed_km_per_s": 3.6, "lifetime_ps": 80, "percent_of_heat": 3.2}, {"branch": 1, "at": "q = (1/9, 0, 0)", "equivalent_wavevectors": 2, "frequency_cm-1": 8, "speed_km_per_s": 1.6, "lifetime_ps": 320, "percent_of_heat": 2.7}, {"branch": 1, "at": "q = (1/9, 1/5, 0)", "equivalent_wavevectors": 4, "frequency_cm-1": 11, "speed_km_per_s": 1.8, "lifetime_ps": 140, "percent_of_heat": 2.5}, {"branch": 2, "at": "q = (1/9, 1/5, 0)", "equivalent_wavevectors": 4, "frequency_cm-1": 15, "speed_km_per_s": 2.0, "lifetime_ps": 110, "percent_of_heat": 2.5}, {"branch": 2, "at": "q = (1/9, 0, 0)", "equivalent_wavevectors": 2, "frequency_cm-1": 8, "speed_km_per_s": 1.6, "lifetime_ps": 270, "percent_of_heat": 2.3}, {"branch": 2, "at": "q = (0, 1/5, 1/9)", "equivalent_wavevectors": 4, "frequency_cm-1": 15, "speed_km_per_s": 1.9, "lifetime_ps": 110, "percent_of_heat": 2.3}, {"branch": 1, "at": "q = (0, 1/5, 1/9)", "equivalent_wavevectors": 4, "frequency_cm-1": 11, "speed_km_per_s": 1.8, "lifetime_ps": 130, "percent_of_heat": 2.2}], "heat_capacity_weighted_anharmonic_linewidth_percent_of_frequency": 2.4, "cubic_forces_at_classical_thermal_displacements_percent_of_harmonic": 23, "four_phonon_percent_of_heat_carrying_phonons_scattering": 23, "tunnelling_percent_of_conductivity": 6}, "ground_state": {"method": "r²SCAN+rVV10", "program": "dft", "energy_above_hull_meV_per_atom": 4, "magnetic_order": "none"}, "notes_on_the_results": {"notes": ["The direction of the lowest principal value lies along b.", "The conductivity would be 37% higher without four-phonon scattering, and 1% lower in the relaxation-time approximation.", "Our own correction for the longest sound waves, which phono3py's mesh samples poorly, gives 16% of the conductivity.", "Tunnelling isn't calculated again for the mean values without four-phonon scattering, with one isotope of each element and in grains, but is held at 0.10 W/(m K).", "By the fitted force constants, the lowest optical mode at Γ is 26 cm⁻¹, moving the atoms mostly along a, with 63% of its kinetic energy on Hg and 32% on Te (20% on Te1); and the lowest mode of the waves that double the cell, at the zone-boundary point q = (1, 0, 0) ≡ (0, 1, 0), is 23 cm⁻¹, with 69% of its kinetic energy on Hg and 29% on Te (25% on Te3). Under 40 cm⁻¹ the fit can be off by tens of cm⁻¹, and can hide a weak instability.", "A separate calculation of its harmonic spectrum, by frozen waves, found no imaginary mode at its own wavevectors."]}, "run_times": {"this_property": ["Drawing of randomly displaced supercells: 2 s on 4 vCPUs (AMD EPYC).", "r²SCAN+rVV10 single point, 146 runs: from 9 s (36 atoms, 6 k-points) to 52 s (60 atoms, 12 k-points) on 16 vCPUs, summing to 54 min.", "r²SCAN DFPT permittivity and Born charges with their ground state (12 atoms, 4×4×4 k-mesh, further k-points of its own for the field's response): 2.6 min on 16 vCPUs (AMD EPYC).", "phono3py and FourPhonon, phonon Boltzmann transport with three-phonon scattering and randomly sampled four-phonon processes, after a fit of force constants to given forces (12 atoms, 810 three-phonon q-points): 8.0 min on 16 vCPUs (Intel Xeon).", "Together these used 17 vCPU-hours."]}}